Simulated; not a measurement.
{"formula": "Ba2YAg5S6", "space_group": "C2/m", "property": "band gap", "method": {"name": "HSE06, without phonons or spin–orbit coupling, but for the values that name the coupling", "program": "dft", "known_error": "In our tests on 80 compounds of Cu or Ag, HSE06 missed the measured gap by 0.35 eV on average, and was usually too narrow."}, "notes": ["Coordinates of k are in the reciprocal axes of the conventional cell."], "structure": {"cell": {"a": 13.945, "b": 4.183, "c": 11.222, "beta": 95.14}, "sites": [["Ag", "2a", 0, 0, 0], ["Ag", "4i", 0.0185, 0, 0.2521], ["Ag", "4i", 0.3558, 0, 0.0421], ["Ba", "4i", 0.2537, 0, 0.7036], ["Y", "2d", 0, 0.5, 0.5], ["S", "4i", 0.1253, 0, 0.4527], ["S", "4i", 0.1586, 0, 0.1007], ["S", "4i", 0.4126, 0, 0.2674]], "relaxed_in": "r²SCAN", "starting_structure": "a calculated one from the Materials Project"}, "values": {"band_gap_eV": 2.24, "gap_type": "indirect", "valence_top_at": "Γ", "conduction_bottom_at": "zone-boundary point k = (1, 0, −0.5)", "least_direct_gap_eV": 2.45, "least_direct_gap_at": "Γ", "band_gap_with_spin_orbit_eV": 2.23}, "ground_state": {"method": "r²SCAN", "program": "dft", "energy_above_hull_meV_per_atom": 0, "band_gap_eV": 1.63, "magnetic_order": "none"}, "notes_on_the_results": {"notes": ["The gap with spin–orbit coupling is HSE06's, less the 0.01 eV that the coupling takes from the gap in r²SCAN on this structure."]}, "run_times": {"this_property": ["HSE06 single point with band energies (14 atoms, 36 k-points, bands at 1 k-point): 96 s on 16 vCPUs (AMD EPYC).", "r²SCAN+SOC single point with band energies (14 atoms, 36 k-points, with a search for the band edges): 5.8 min on 16 vCPUs (AMD EPYC).", "Together these used 2.0 vCPU-hours.", "Of these, the runs added for a study of the band edges with spin–orbit coupling used 93 vCPU-minutes."]}}